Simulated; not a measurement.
{"formula": "CuGa2Te4", "space_group": "P-42m", "property": "orbital make-up of the electronic states", "method": {"name": "r²SCAN+rVV10, with Löwdin's projections of the states", "program": "our DFT code", "known_error": "In our tests on 61 crystals, our DFT code and VASP agreed within 0.05 eV on a centre and 1 point on a share nine times in ten, but another choice of orbitals often changes a share by 10 to 60% of itself, and typically moves a centre by 0.1 eV, or by 0.3 for an early metal's d and 0.7 for a metal's p."}, "notes": ["Our DFT code projects the states on free atoms' orbitals, made orthogonal by Löwdin's method, and our own script averages over energy, so counts and shares are approximate.", "A shell's centre is the mean energy of the middle 80% of its filled states, over all its element's atoms, and its marks are the means around their 10% and 90% points. Its count includes its share of the bonds, so a formally empty shell has one too.", "Energies are from the Fermi level, and states are counted down to −12 eV, or −17 for Ga 4s, Ga 4p, Te 5s and Te 5p. A shell may have gaps between its marks, so its centre is a mean and needn't be a level. Weight in a distant band can pull a mark far out, and the centre too.", "Densities of states are of both spins, and are converged to about 5%, except beside narrow peaks and in dips. Those at the Fermi level are averaged over about 0.1 eV, so beside a steep edge they take in its tail.", "The rest of the states lies in shells that aren't named, such as most elements' outer s, or in no orbital, as between the atoms. Most metals' empty p shells aren't projected on, so their neighbours' counts and shares take in part of that weight.", "These states are calculated without spin–orbit coupling, which would split Te 5p."], "structure": {"cell": {"a": 5.719, "c": 6.178}, "sites": [["Cu", "1a", 0, 0, 0], ["Ga", "2f", 0.5, 0, 0.5], ["Te", "4n", 0.2627, 0.2627, 0.2312]], "relaxed_in": "r²SCAN+rVV10", "starting_structure": "a calculated one from the Alexandria database"}, "values": {"filled_shells": {"Cu 3d": {"electrons_per_atom": 9.8, "centre_eV": -2.39, "lower_mark_eV": -3.3, "upper_mark_eV": -1.1}, "Ga 4s": {"electrons_per_atom": 1.2, "centre_eV": -7.08, "lower_mark_eV": -12.0, "upper_mark_eV": -3.9}, "Ga 4p": {"electrons_per_atom": 1.9, "centre_eV": null, "lower_mark_eV": null, "upper_mark_eV": -1.4}, "Te 5s": {"electrons_per_atom": 1.7, "centre_eV": -11.07, "lower_mark_eV": -12.1, "upper_mark_eV": -6.5}, "Te 5p": {"electrons_per_atom": 4.3, "centre_eV": -2.59, "lower_mark_eV": -5.4, "upper_mark_eV": -0.6}}, "states_at_the_fermi_level_per_eV_per_atom": 0.5, "mean_states_per_eV_per_atom_in_ranges_from_the_fermi_level": {"−1.5 to 0 eV": 0.68, "−0.3 to 0 eV": 0.53, "0 to 0.3 eV": 0.43, "0 to 1.5 eV": 0.1}, "shares_at_the_fermi_level_percent": {"Te 5p": 79, "Cu 3d": 13, "Ga 4p": 3, "Te 5s": 1, "Ga 4s": 1, "the rest": 3}, "states_at_the_fermi_level_per_eV_per_atom_of_its_element": {"Cu 3d": 0.46, "Ga 4s": 0.011, "Ga 4p": 0.05, "Te 5s": 0.01, "Te 5p": 0.69}}, "ground_state": {"method": "r²SCAN+rVV10", "program": "our DFT code", "energy_above_hull_meV_per_atom": 42, "magnetic_order": "none"}, "notes_on_the_results": {"notes": ["Part of Ga 4p lies far down, among the s bands, which pull its lower mark down to −11.4 eV, and can pull its centre too, which comes out at −4.78 eV, so neither is given as a value.", "Within 1.5 eV of the Fermi level the density of states, per eV and atom and averaged over about 0.1 eV, is highest (0.98) at −1.45 eV. Unaveraged, it is under 0.002, as in a gap or a very light band, from about +0.44 to +1.09 eV."]}, "run_times": {"this_property": ["Our DFT code, r²SCAN+rVV10 single point with density of states (7 atoms, 6×6×6 k-mesh, 1,584-point k-mesh for the density of states): 21 s on 16 vCPUs (AMD EPYC)."]}}